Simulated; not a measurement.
{"formula": "CuSeO4·H2O", "space_group": "P-1", "property": "Raman spectrum", "method": {"name": "harmonic modes at Γ, from force constants by displacements in r²SCAN, and Raman tensors by perturbation theory in PBEsol, with Placzek's formula for a powder's areas at 532 nm and 300 K, off resonance", "program": "The DFT code, with our own scripts for the modes, their symmetries and their areas", "known_error": "In our tests on 11 magnets with a gap, ten of them with a U, half of 62 measured Raman lines were met within 1.2%, and nine in ten within 3.8%."}, "notes": ["Strongest means of largest area. Widths aren't calculated, and a narrow line may stand taller.", "At third order the DFT code takes a magnet only in a GGA without a U, whose gap is usually far too narrow, and the response may then be several times too large. So the lines' areas, the permittivity and any longitudinal frequency are unsettled, and nothing that rests on them counts as a value.", "Only a few kinds of bond are examined in naming a mode's motion, so it may also stretch others.", "Scattering by magnons is left out.", "The remaining notes are on the crystal's structure and ground state.", "r²SCAN can choose the wrong magnetic order, or give one to a crystal that really has none."], "caution": "Some of these results are doubtful; see the notes after them.", "structure": {"cell": {"a": 5.1, "b": 5.562, "c": 7.463, "alpha": 103.17, "beta": 106.22, "gamma": 98.03}, "sites": [["Cu", "1a", 0, 0, 0], ["Cu", "1h", 0.5, 0.5, 0.5], ["H", "2i", -0.0277, 0.3287, 0.3346], ["H", "2i", 0.0906, 0.522, 0.2331], ["Se", "2i", 0.4312, 0.1269, 0.7695], ["O", "2i", 0.1302, 0.3836, 0.2899], ["O", "2i", 0.2197, 0.8082, 0.1532], ["O", "2i", 0.3043, 0.8395, 0.6255], ["O", "2i", 0.3251, 0.1794, 0.9623], ["O", "2i", 0.3316, 0.3372, 0.6557]], "relaxed_in": "r²SCAN", "starting_structure": "a measured one from the Crystallography Open Database"}, "values": {"lines_allowed_by_symmetry": 24, "strongest_line_cm-1": null, "strongest_line_percent_of_area": null, "strongest_line_efficiency_1e-9_per_cm_per_sr": null, "total_efficiency_1e-9_per_cm_per_sr": null, "lines": [{"frequency_cm-1": 63, "symmetry": "Ag", "area_percent_of_strongest": null, "kinetic_energy_and_motion": "O 65%, Se 33%; shifts SeO₄ groups"}, {"frequency_cm-1": 108, "symmetry": "Ag", "area_percent_of_strongest": null, "kinetic_energy_and_motion": "O 67%, Se 33%; shifts SeO₄ groups"}, {"frequency_cm-1": 121, "symmetry": "Ag", "area_percent_of_strongest": null, "kinetic_energy_and_motion": "Se 51%, O 48%; shifts SeO₄ groups"}, {"frequency_cm-1": 155, "symmetry": "Ag", "area_percent_of_strongest": null, "kinetic_energy_and_motion": "O 79%, Se 19%; turns SeO₄ groups"}, {"frequency_cm-1": 189, "symmetry": "Ag", "area_percent_of_strongest": null, "kinetic_energy_and_motion": "O 90%; shifts H₂O groups"}, {"frequency_cm-1": 222, "symmetry": "Ag", "area_percent_of_strongest": null, "kinetic_energy_and_motion": "O 65%, Se 33%"}, {"frequency_cm-1": 234, "symmetry": "Ag", "area_percent_of_strongest": null, "kinetic_energy_and_motion": "O 79%, H 20%; shifts H₂O groups"}, {"frequency_cm-1": 261, "symmetry": "Ag", "area_percent_of_strongest": null, "kinetic_energy_and_motion": "O 93%; turns SeO₄ groups"}, {"frequency_cm-1": 313, "symmetry": "Ag", "area_percent_of_strongest": null, "kinetic_energy_and_motion": "O 96%; bends SeO₄ groups"}, {"frequency_cm-1": 341, "symmetry": "Ag", "area_percent_of_strongest": null, "kinetic_energy_and_motion": "O 83%; shifts H₂O groups"}, {"frequency_cm-1": 382, "symmetry": "Ag", "area_percent_of_strongest": null, "kinetic_energy_and_motion": "O 94%; bends SeO₄ groups"}, {"frequency_cm-1": 429, "symmetry": "Ag", "area_percent_of_strongest": null, "kinetic_energy_and_motion": "O 77%, Se 19%; bends SeO₄ groups"}, {"frequency_cm-1": 452, "symmetry": "Ag", "area_percent_of_strongest": null, "kinetic_energy_and_motion": "O 84%, Se 16%; bends SeO₄ groups"}, {"frequency_cm-1": 459, "symmetry": "Ag", "area_percent_of_strongest": null, "kinetic_energy_and_motion": "O 88%; bends SeO₄ groups"}, {"frequency_cm-1": 582, "symmetry": "Ag", "area_percent_of_strongest": null, "kinetic_energy_and_motion": "H 74%, O 25%; turns H₂O groups"}, {"frequency_cm-1": 787, "symmetry": "Ag", "area_percent_of_strongest": null, "kinetic_energy_and_motion": "O 81%, Se 18%; stretches Se–O antisymmetrically"}, {"frequency_cm-1": 819, "symmetry": "Ag", "area_percent_of_strongest": null, "kinetic_energy_and_motion": "H 55%, O 42%; turns H₂O groups"}, {"frequency_cm-1": 838, "symmetry": "Ag", "area_percent_of_strongest": null, "kinetic_energy_and_motion": "O 64%, H 30%; stretches Se–O"}, {"frequency_cm-1": 845, "symmetry": "Ag", "area_percent_of_strongest": null, "kinetic_energy_and_motion": "O 80%; stretches Se–O"}, {"frequency_cm-1": 893, "symmetry": "Ag", "area_percent_of_strongest": null, "kinetic_energy_and_motion": "O 75%, Se 19%; stretches Se–O antisymmetrically"}, {"frequency_cm-1": 971, "symmetry": "Ag", "area_percent_of_strongest": null, "kinetic_energy_and_motion": "H 92%; turns H₂O groups"}, {"frequency_cm-1": 1574, "symmetry": "Ag", "area_percent_of_strongest": null, "kinetic_energy_and_motion": "H 94%; bends H₂O groups"}, {"frequency_cm-1": 3248, "symmetry": "Ag", "area_percent_of_strongest": null, "kinetic_energy_and_motion": "H 94%; stretches O–H"}, {"frequency_cm-1": 3524, "symmetry": "Ag", "area_percent_of_strongest": null, "kinetic_energy_and_motion": "H 94%; stretches O–H"}], "optical_modes_by_where_symmetry_allows_them": {"Raman": "24Ag", "infrared": "27Au"}, "mean_electronic_permittivity_in_PBEsol": null}, "ground_state": {"method": "r²SCAN", "program": "dft", "energy_above_hull_meV_per_atom": 0, "magnetic_order": "antiferromagnetic"}, "notes_on_the_results": {"notes": ["By the unsettled areas, the line of largest area, at 63 cm⁻¹ and of symmetry Ag, has an efficiency of 4228 × 10⁻⁹ per cm and steradian, and 21% of the area of all the lines. Together, they have 20141 × 10⁻⁹ per cm and steradian.", "The line at 341 cm⁻¹ is 82% as strong as the strongest, so a small error could make them change places.", "For the three strongest lines by the unsettled areas, the sites with at least 15% of the kinetic energy are: Se (33%), O5 (32%) and O3 (19%) in the Ag line at 63 cm⁻¹; O1 (61%) in the Ag line at 341 cm⁻¹; O1 (76%) in the Ag line at 189 cm⁻¹. An element's sites are numbered in the structure's order.", "With a least direct gap of only 0.78 eV in PBEsol, the Raman strengths are rough, and in our test a gap of 1.2 eV gave ZnO the wrong strongest line. They grow fast as a gap narrows, so any error in the gap shows in them, and a laser of 2.33 eV that is near the real gap, or above it, gives other strengths, by resonance.", "A separate calculation of its harmonic spectrum, by frozen waves, found no imaginary mode at its own wavevectors.", "The remaining notes are on the crystal's structure and ground state.", "Without a U, the gap in r²SCAN of a compound with moments on an open d shell can be several times too narrow."]}, "run_times": {"this_property": ["r²SCAN finite-difference Γ-point phonons with their ground state (36 atoms, 60 k-points, spin-polarised): 28 min on 16 vCPUs (AMD EPYC).", "PBEsol single point, 2 runs (36 atoms, spin-polarised): 13 s (24 k-points) and 39 s (120 k-points) on 16 vCPUs (Intel Xeon).", "PBEsol DFPT Raman tensors and χ⁽²⁾ with their ground state (36 atoms, 36 k-points, 144-point k-mesh for the field's response in a reduced basis, spin-polarised): 1.8 h on 32 vCPUs (Intel Xeon).", "PBEsol single point with band energies, 2 runs (36 atoms, 120 k-points, spin-polarised): 77 s (bands at 81 k-points) and 90 s (bands at 225 k-points) on 16 vCPUs (Intel Xeon).", "Together these used 65 vCPU-hours."]}}